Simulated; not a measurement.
{"formula": "RbAuO", "space_group": "I4/mmm", "property": "elastic stiffness", "method": {"name": "r²SCAN, from the stresses under strains of about 1% with the atoms relaxed, at 0 K", "program": "dft", "known_error": "In our tests of r²SCAN on semiconductors and insulators without moments, the bulk modulus was typically 6% from the measured one (167 crystals), and the shear modulus 4%, mostly too high (57)."}, "notes": ["The constants are the independent ones, in Voigt's notation, with x along a and y in the plane of a and b.", "The first three moduli are a polycrystal's, as Hill's means of Reuss's and Voigt's bounds, and they give the sound speeds and the Debye temperature. The hydrostatic bulk modulus is a single crystal's, in the limit of zero pressure. The minimum conductivity is Cahill's estimate of what vibrations alone would carry in the same solid fully disordered, at high temperature, and isn't the crystal's.", "An elastically stable crystal can still have unstable vibrations.", "The values leave out spin–orbit coupling.", "The remaining notes are on the crystal's structure and ground state.", "In our tests on compounds of Rh, Ir, Pd, Pt or Au with oxygen or a halogen, the gap in r²SCAN was typically 30 to 50% narrower than HSE06's, which may itself be too wide."], "values": {"bulk_modulus_GPa": 30.7, "shear_modulus_GPa": 13.0, "young_modulus_GPa": 34.1, "poisson_ratio": 0.32, "elastically_stable": true, "elastic_constants_GPa": {"C11": 56.6, "C12": 24.3, "C13": 14.7, "C33": 56.7, "C44": 7.4, "C66": 18.0}, "density_g_per_cm3": 6.86, "hydrostatic_bulk_modulus_GPa": 30.7, "bulk_modulus_bounds_GPa": [30.7, 30.8], "shear_modulus_bounds_GPa": [11.6, 14.3], "universal_anisotropy_index": 1.2, "bulk_over_shear_modulus": 2.37, "young_moduli_along_x_y_z_GPa": [44.8, 44.8, 51.4], "linear_compressibilities_along_x_y_z_per_TPa": [10.1, 10.1, 12.4], "longitudinal_sound_speed_km_per_s": 2.65, "transverse_sound_speed_km_per_s": 1.37, "mean_sound_speed_km_per_s": 1.54, "debye_temperature_K": 159, "minimum_lattice_thermal_conductivity_W_per_m_K": 0.36}, "structure": {"cell": {"a": 9.953, "c": 5.833}, "sites": [["Rb", "8i", 0.3063, 0, 0], ["Au", "8h", 0.3506, 0.3506, 0], ["O", "8j", 0.2116, 0.5, 0]], "relaxed_in": "r²SCAN", "starting_structure": "a calculated one from the Materials Project"}, "ground_state": {"method": "r²SCAN", "program": "dft", "energy_above_hull_meV_per_atom": 0, "magnetic_order": "none"}, "run_times": {"this_property": ["r²SCAN relaxation in a fixed cell for the elastic constants, 4 runs (12 atoms, 81 k-points, 4 steps): 11 to 13 s each on 16 vCPUs (AMD EPYC), summing to 49 s.", "r²SCAN relaxation in a fixed cell for the elastic constants (12 atoms, 81 k-points, 1 step): 8 s on 4 vCPUs (AMD EPYC).", "Together these used 14 vCPU-minutes."]}}